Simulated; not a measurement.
{"material": "NaTaO₃/La₀.₅Bi₀.₅Al₀.₂₅Sc₀.₇₅O₃ on SrTiO₃(001)", "family": "junctions of perovskite oxides", "design": {"substrate": "SrTiO3", "face": "001", "first": "NaTaO3", "second": "La0.5Bi0.5Al0.25Sc0.75O3"}, "junction": "NaTaO₃/La₀.₅Bi₀.₅Al₀.₂₅Sc₀.₇₅O₃ on SrTiO₃(001)", "structure": "perovskite", "substrate": "SrTiO₃", "face": "(001)", "method": {"program": "dft", "version": "0.2.0 for most permittivities and relaxations of superlattices", "settings": "PAW at 520 eV. Each layer is relaxed in r²SCAN as a strained bulk crystal. Its band edges are those of a dielectric-dependent hybrid, which is PBE0 with its share of exact exchange set once to the inverse of the layer's electronic permittivity in r²SCAN. r²SCAN adds the shifts from a finer k-mesh and from spin–orbit coupling. The potentials at the atoms of an r²SCAN superlattice line up the two layers, whose middles are held while the interfaces relax, and the barriers are the mean of its two interfaces'."}, "check_against_measurements": {"summary": "The barrier for holes was compared with five measured junctions (Schafranek et al., 2011; Treske et al., 2015; Baniecki et al., 2017; Kim et al., 2019; Hoffmann et al., 2026), which are too few for a verdict. Two of the five are photoemission values that their authors think 0.3 and 0.4 eV too small, and two more junctions were left out since laboratories disagree. Its mean error was 0.58 eV in a value, more than the measured values' mean size of 0.34 eV, and 0.43 eV in a change between two junctions, which beats predicting no change (0.73 eV) only through one of the five. Two barriers calculated as 1.1 eV were measured as 0.16 and 0.30 eV, and one calculated as −0.54 eV as 0.15 eV. HSE06, which hadn't been chosen beforehand, did better on the same five, with 0.37 eV in a value and 0.16 eV in a change. The barrier for electrons did worse than predicting no change, with a mean error of 1.2 eV on six junctions, whose values were derived from valence offsets and gaps, or from tunnelling fits that their authors call underestimates (Kim et al., 2017 and 2019; Cho et al., 2021). Alloys and the gaps are unchecked.", "properties": {"barrier for holes": {"bar": "missed, with too few cases, an error in a change of 0.43 eV, against a bar of 0.35 and 0.73 for predicting no change, and an error in a value of 0.58 eV, against a bar of 0.17", "least_change_taken_as_resolved": "0.75 eV"}}, "failed": {"barrier for electrons": "an error in a change of 0.83 eV, against a bar of 0.13 and 0.27 for predicting no change"}}, "warnings": "An alloy is one small ordered cell, the interfaces are undoped, and the atoms don't vibrate. Whether a layer could be grown, or would relax its strain, separate or take another structure, is untested. Each bulk layer keeps a centre of inversion, so a ferroelectric is calculated unpolarised. The superlattice's free planes can polarise. In five junctions with a titanate, barring their moves in the plane changed the r²SCAN line-up by up to 0.05 eV. Relaxed in the DFT code's r²SCAN, eleven alloys' lattice constants lay from 0.1% below to 0.8% above the interpolated ones, so an alloy's strains can be out by that much. Two B cations in equal amounts are in rock-salt order, whose gap may be far from a random alloy's. The layers share an AO plane at one interface and a BO₂ plane at the other, and the barriers are the mean of the two. Those planes leave no charge even where the cations' valences differ, so any electron gas is left out.", "definitions": "The barrier for electrons is the second layer's conduction edge less the first's, and that for holes is the first's valence edge less the second's. Of the four methods, the last is the result, and the only one that the check against measurements speaks of. The substrate only sets the lattice in the plane. Strain is positive under tension, against a lattice that in an alloy is interpolated linearly between calculated ones.", "barriers_from_the_first_layer_into_the_second_eV": {"r²SCAN": {"electrons": 0.912, "holes": -0.719}, "HSE06": {"electrons": 0.824, "holes": -0.943}, "dielectric-dependent hybrid": {"electrons": 0.749, "holes": -1.019}, "that hybrid with spin–orbit coupling": {"electrons": 0.206, "holes": -1.03}}, "calculated_alignment": "staggered (type II)", "layers": [{"material": "NaTaO₃", "is_an_ordered_model_of_an_alloy": false, "strains_along_the_cell_vectors_in_the_plane_percent": [0.62, 0.62], "principal_strains_in_the_plane_percent": [0.62, 0.62], "strain_along_the_growth_percent": -0.06, "mean_bonds_A": {"Ta–O": 1.984}, "mean_B_O_B_angles_degrees": {"in the plane": 158.7, "across the plane": 157.6}, "electronic_permittivity_r2scan": 4.75, "share_of_exact_exchange": 0.211, "orbitals_of_the_edges_r2scan": {"valence": {"O 2p": 0.993}, "conduction": {"O 2p": 0.014, "Ta 5d": 0.986}}, "gap_eV": {"r²SCAN": 3.165, "HSE06": 4.148, "dielectric-dependent hybrid": 4.553, "that hybrid with spin–orbit coupling": 4.452}, "structure_before_relaxing_A": {"symbols": ["O", "O", "O", "O", "O", "O", "O", "O", "O", "O", "O", "O", "Ta", "Ta", "Ta", "Ta", "Na", "Na", "Na", "Na"], "cell": [[5.524, 0.0, 0.0], [0.0, 5.524, 0.0], [0.0, 0.0, 7.736289]], "positions": [[1.2429, 1.5191, -0.193383], [4.0049, 1.2429, 0.193383], [1.5191, 4.2811, -0.193383], [4.2811, 4.0049, 0.193383], [0.276234, 0.0, 1.934072], [2.485766, 2.762, 1.934072], [1.2429, 1.5191, 4.061527], [4.0049, 1.2429, 3.674761], [1.5191, 4.2811, 4.061527], [4.2811, 4.0049, 3.674761], [-0.276234, 0.0, 5.802216], [3.038234, 2.762, 5.802216], [0.0, 0.0, 0.0], [2.762, 2.762, 0.0], [0.0, 0.0, 3.868144], [2.762, 2.762, 3.868144], [2.762, 0.0, 1.934072], [0.0, 2.762, 1.934072], [2.762, 0.0, 5.802216], [0.0, 2.762, 5.802216]]}, "structure_after_relaxing_A": {"symbols": ["O", "O", "O", "O", "O", "O", "O", "O", "O", "O", "O", "O", "Ta", "Ta", "Ta", "Ta", "Na", "Na", "Na", "Na"], "cell": [[5.524, 0.0, 0.0], [0.0, 5.524, 0.0], [0.0, 0.0, 7.760217]], "positions": [[1.204579, 1.555827, 7.489258], [3.966579, 1.206173, 0.270959], [1.557421, 4.317827, 7.489258], [4.319421, 3.968173, 0.270959], [0.378922, 0.065236, 1.940054], [2.383078, 2.827236, 1.940054], [1.204579, 1.555827, 4.151068], [3.966579, 1.206173, 3.609149], [1.557421, 4.317827, 4.151068], [4.319421, 3.968173, 3.609149], [5.145078, -0.065236, 5.820163], [3.140922, 2.696764, 5.820163], [0.0, 0.0, 0.0], [2.762, 2.762, 0.0], [0.0, 0.0, 3.880108], [2.762, 2.762, 3.880108], [2.784828, -0.115817, 1.940054], [-0.022828, 2.646183, 1.940054], [2.739172, 0.115817, 5.820163], [0.022828, 2.877817, 5.820163]]}}, {"material": "La₀.₅Bi₀.₅Al₀.₂₅Sc₀.₇₅O₃", "is_an_ordered_model_of_an_alloy": true, "strains_along_the_cell_vectors_in_the_plane_percent": [-1.8, -1.8], "principal_strains_in_the_plane_percent": [-1.8, -1.8], "strain_along_the_growth_percent": 2.14, "mean_bonds_A": {"Al–O": 1.942, "Sc–O": 2.085}, "mean_B_O_B_angles_degrees": {"in the plane": 149.0, "across the plane": 152.6}, "electronic_permittivity_r2scan": 5.34, "share_of_exact_exchange": 0.187, "orbitals_of_the_edges_r2scan": {"valence": {"O 2p": 0.8, "La 4f": 0.008, "Bi 6s": 0.179}, "conduction": {"O 2s": 0.053, "O 2p": 0.14, "Sc 3d": 0.092, "La 5d": 0.048, "La 4f": 0.027, "Bi 6p": 0.626}}, "gap_eV": {"r²SCAN": 3.358, "HSE06": 4.029, "dielectric-dependent hybrid": 4.282, "that hybrid with spin–orbit coupling": 3.628}, "structure_before_relaxing_A": {"symbols": ["O", "O", "O", "O", "O", "O", "O", "O", "O", "O", "O", "O", "Al", "Sc", "Sc", "Sc", "La", "Bi", "La", "Bi"], "cell": [[5.524, 0.0, 0.0], [0.0, 5.524, 0.0], [0.0, 0.0, 8.041952]], "positions": [[1.2429, 1.5191, -0.201048], [4.0049, 1.2429, 0.201048], [1.5191, 4.2811, -0.201048], [4.2811, 4.0049, 0.201048], [0.276202, 0.0, 2.010488], [2.485798, 2.762, 2.010488], [1.2429, 1.5191, 4.222024], [4.0049, 1.2429, 3.819929], [1.5191, 4.2811, 4.222024], [4.2811, 4.0049, 3.819929], [-0.276202, 0.0, 6.031464], [3.038202, 2.762, 6.031464], [0.0, 0.0, 0.0], [2.762, 2.762, 0.0], [0.0, 0.0, 4.020976], [2.762, 2.762, 4.020976], [2.762, 0.0, 2.010488], [0.0, 2.762, 2.010488], [2.762, 0.0, 6.031464], [0.0, 2.762, 6.031464]]}, "structure_after_relaxing_A": {"symbols": ["O", "O", "O", "O", "O", "O", "O", "O", "O", "O", "O", "O", "Al", "Sc", "Sc", "Sc", "La", "Bi", "La", "Bi"], "cell": [[5.524, 0.0, 0.0], [0.0, 5.524, 0.0], [0.02538, -0.007511, 8.124855]], "positions": [[1.1117, 1.537427, 7.74808], [3.981087, 1.096166, 0.288846], [1.568293, 4.420324, 7.836009], [4.43768, 3.979063, 0.376775], [0.436336, 0.162922, 1.930932], [2.242503, 2.818505, 2.016732], [1.087906, 1.683093, 4.565084], [3.799739, 1.02403, 3.77239], [1.749641, 4.492459, 4.352465], [4.461473, 3.833396, 3.559771], [5.113044, -0.170432, 6.193923], [3.306877, 2.697984, 6.108123], [-0.0, 0.0, 0.0], [2.762, 2.762, 0.0], [0.01269, -0.003755, 4.062427], [2.77469, 2.758245, 4.062427], [2.825602, -0.177817, 2.006645], [-0.023937, 2.565956, 1.933236], [2.723777, 0.170307, 6.11821], [0.049317, 2.950533, 6.191619]]}}], "superlattice": {"thicknesses_A": {"La₀.₅Bi₀.₅Al₀.₂₅Sc₀.₇₅O₃": 22.3, "NaTaO₃": 25.2}, "atoms_held": [1, 3, 6, 8, 11, 14, 17, 20, 23, 26, 29, 31, 34, 36, 39, 42, 45, 48, 51, 53, 56, 59, 63, 66, 70, 73, 76, 79, 82, 85, 89, 92, 95, 98, 102, 105, 108, 111, 115, 118], "structure_before_relaxing_A": {"symbols": ["O", "O", "O", "O", "O", "O", "O", "O", "O", "O", "O", "O", "O", "O", "O", "O", "O", "O", "O", "O", "O", "O", "O", "O", "O", "O", "O", "O", "O", "O", "O", "O", "O", "Al", "Al", "Al", "Sc", "Sc", "Sc", "Sc", "Sc", "Sc", "Sc", "Sc", "La", "La", "La", "Bi", "Bi", "Bi", "La", "La", "Bi", "Bi", "Bi", "O", "O", "O", "O", "O", "O", "O", "O", "O", "O", "O", "O", "O", "O", "O", "O", "O", "O", "O", "O", "O", "O", "O", "O", "O", "O", "O", "O", "O", "O", "O", "O", "O", "O", "O", "O", "O", "O", "O", "Ta", "Ta", "Ta", "Ta", "Ta", "Ta", "Ta", "Ta", "Ta", "Ta", "Ta", "Ta", "Ta", "Na", "Na", "Na", "Na", "Na", "Na", "Na", "Na", "Na", "Na", "Na", "Na", "Na"], "cell": [[5.524, 0.0, 0.0], [0.0, 5.524, 0.0], [0.069795, -0.020655, 47.564056]], "positions": [[1.156115, 1.524282, 47.187282], [1.1117, 1.537427, 7.74808], [1.13708, 1.529916, 15.872935], [4.006467, 1.088655, 8.413701], [4.031847, 1.081144, 16.538556], [1.612708, 4.407179, 47.275211], [1.568293, 4.420324, 7.836009], [1.593673, 4.412813, 15.960864], [4.46306, 3.971552, 8.50163], [4.48844, 3.964041, 16.626485], [0.436336, 0.162922, 1.930932], [0.461716, 0.155411, 10.055787], [0.487096, 0.1479, 18.180642], [2.242503, 2.818505, 2.016732], [2.267883, 2.810994, 10.141587], [2.293263, 2.803483, 18.266442], [1.087906, 1.683093, 4.565084], [1.113286, 1.675582, 12.689939], [1.138666, 1.668071, 20.814794], [3.799739, 1.02403, 3.77239], [3.825119, 1.016519, 11.897245], [3.850499, 1.009008, 20.0221], [1.749641, 4.492459, 4.352465], [1.775021, 4.484948, 12.47732], [1.800401, 4.477437, 20.602175], [4.461473, 3.833396, 3.559771], [4.486853, 3.825885, 11.684626], [4.512233, 3.818374, 19.809481], [5.113044, 5.353568, 6.193923], [5.138424, 5.346057, 14.318778], [3.306877, 2.697984, 6.108123], [3.332257, 2.690473, 14.232978], [3.357637, 2.682962, 22.357833], [0.0, -0.0, 0.0], [0.02538, 5.516489, 8.124855], [0.05076, 5.508978, 16.24971], [2.78738, 2.754489, 8.124855], [2.81276, 2.746978, 16.24971], [0.01269, 5.520245, 4.062427], [0.03807, 5.512734, 12.187282], [0.06345, 5.505223, 20.312137], [2.77469, 2.758245, 4.062427], [2.80007, 2.750734, 12.187282], [2.82545, 2.743223, 20.312137], [2.825602, 5.346183, 2.006645], [2.850982, 5.338672, 10.1315], [2.876362, 5.331161, 18.256355], [5.500063, 2.565956, 1.933236], [5.525443, 2.558445, 10.058091], [0.026823, 2.550934, 18.182946], [2.723777, 0.170307, 6.11821], [2.749157, 0.162796, 14.243065], [0.049317, 2.950533, 6.191619], [0.074697, 2.943022, 14.316474], [0.100077, 2.935511, 22.441329], [1.274374, 1.535172, 24.012447], [1.274374, 1.535172, 31.772664], [1.274374, 1.535172, 39.532881], [4.036374, 1.185518, 24.554365], [4.036374, 1.185518, 32.314582], [4.036374, 1.185518, 40.074799], [3.966579, 1.206173, 0.270959], [1.627216, 4.297172, 24.012447], [1.627216, 4.297172, 31.772664], [1.627216, 4.297172, 39.532881], [4.389216, 3.947518, 24.554365], [4.389216, 3.947518, 32.314582], [4.389216, 3.947518, 40.074799], [4.319421, 3.968173, 0.270959], [0.448717, 0.044581, 26.22346], [0.448717, 0.044581, 33.983677], [0.448717, 0.044581, 41.743894], [2.452873, 2.806581, 26.22346], [2.452873, 2.806581, 33.983677], [2.452873, 2.806581, 41.743894], [1.274374, 1.535172, 28.434474], [1.274374, 1.535172, 36.194691], [1.274374, 1.535172, 43.954908], [4.036374, 1.185518, 27.892555], [4.036374, 1.185518, 35.652772], [4.036374, 1.185518, 43.412989], [1.627216, 4.297172, 28.434474], [1.627216, 4.297172, 36.194691], [1.627216, 4.297172, 43.954908], [4.389216, 3.947518, 27.892555], [4.389216, 3.947518, 35.652772], [4.389216, 3.947518, 43.412989], [5.214873, 5.438109, 22.343352], [5.214873, 5.438109, 30.103569], [5.214873, 5.438109, 37.863786], [5.214873, 5.438109, 45.624003], [3.210717, 2.676109, 30.103569], [3.210717, 2.676109, 37.863786], [3.210717, 2.676109, 45.624003], [0.069795, 5.503345, 24.283406], [0.069795, 5.503345, 32.043623], [0.069795, 5.503345, 39.80384], [2.831795, 2.741345, 24.283406], [2.831795, 2.741345, 32.043623], [2.831795, 2.741345, 39.80384], [2.762, 2.762, 0.0], [0.069795, 5.503345, 28.163514], [0.069795, 5.503345, 35.923731], [0.069795, 5.503345, 43.683948], [2.831795, 2.741345, 28.163514], [2.831795, 2.741345, 35.923731], [2.831795, 2.741345, 43.683948], [2.854623, 5.387528, 26.22346], [2.854623, 5.387528, 33.983677], [2.854623, 5.387528, 41.743894], [0.046967, 2.625528, 26.22346], [5.570967, 2.625528, 33.983677], [5.570967, 2.625528, 41.743894], [2.808967, 0.095162, 22.343352], [2.808967, 0.095162, 30.103569], [2.808967, 0.095162, 37.863786], [2.808967, 0.095162, 45.624003], [0.092623, 2.857162, 30.103569], [0.092623, 2.857162, 37.863786], [0.092623, 2.857162, 45.624003]]}, "structure_after_relaxing_A": {"symbols": ["O", "O", "O", "O", "O", "O", "O", "O", "O", "O", "O", "O", "O", "O", "O", "O", "O", "O", "O", "O", "O", "O", "O", "O", "O", "O", "O", "O", "O", "O", "O", "O", "O", "Al", "Al", "Al", "Sc", "Sc", "Sc", "Sc", "Sc", "Sc", "Sc", "Sc", "La", "La", "La", "Bi", "Bi", "Bi", "La", "La", "Bi", "Bi", "Bi", "O", "O", "O", "O", "O", "O", "O", "O", "O", "O", "O", "O", "O", "O", "O", "O", "O", "O", "O", "O", "O", "O", "O", "O", "O", "O", "O", "O", "O", "O", "O", "O", "O", "O", "O", "O", "O", "O", "O", "Ta", "Ta", "Ta", "Ta", "Ta", "Ta", "Ta", "Ta", "Ta", "Ta", "Ta", "Ta", "Ta", "Na", "Na", "Na", "Na", "Na", "Na", "Na", "Na", "Na", "Na", "Na", "Na", "Na"], "cell": [[5.524, 0.0, 0.0], [0.0, 5.524, 0.0], [0.069795, -0.020655, 47.564056]], "positions": [[1.369673, 1.423498, 47.33204], [1.1117, 1.537427, 7.74808], [1.126378, 1.532817, 15.900412], [4.006467, 1.088655, 8.413701], [4.015294, 1.076025, 16.51674], [1.580172, 4.251146, 47.393013], [1.568293, 4.420324, 7.836009], [1.576637, 4.411371, 15.93768], [4.46306, 3.971552, 8.50163], [4.451495, 3.990415, 16.601662], [0.395993, 0.123606, 1.918543], [0.461716, 0.155411, 10.055787], [0.471164, 0.149045, 18.157817], [2.355781, 2.776504, 1.956824], [2.267883, 2.810994, 10.141587], [2.322052, 2.869414, 18.265862], [1.093055, 1.686619, 4.557916], [1.113286, 1.675582, 12.689939], [1.029829, 1.751579, 20.450515], [3.806803, 1.038884, 3.751063], [3.825119, 1.016519, 11.897245], [3.86757, 1.046063, 19.839478], [1.764934, 4.514201, 4.290014], [1.775021, 4.484948, 12.47732], [1.646229, 4.365897, 20.774764], [4.464345, 3.827028, 3.560533], [4.486853, 3.825885, 11.684626], [4.552655, 3.772891, 20.029367], [5.113651, 5.349897, 6.181594], [5.138424, 5.346057, 14.318778], [3.298709, 2.702651, 6.09546], [3.332257, 2.690473, 14.232978], [3.233728, 2.570346, 22.395402], [0.026699, -0.008186, -0.017998], [0.02538, 5.516489, 8.124855], [0.028363, 5.493178, 16.220654], [2.78738, 2.754489, 8.124855], [2.833495, 2.76057, 16.246414], [0.008248, 5.532424, 4.035574], [0.03807, 5.512734, 12.187282], [0.035775, 5.551571, 20.2913], [2.765371, 2.765608, 4.039036], [2.80007, 2.750734, 12.187282], [2.836728, 2.709169, 20.342878], [2.787773, 5.401807, 1.97597], [2.850982, 5.338672, 10.1315], [2.866346, 5.329973, 18.187453], [5.428729, 2.643227, 1.898064], [5.525443, 2.558445, 10.058091], [0.095367, 2.450606, 18.231328], [2.714597, 0.170384, 6.102922], [2.749157, 0.162796, 14.243065], [0.036632, 2.947723, 6.1912], [0.074697, 2.943022, 14.316474], [0.174041, 3.111809, 22.014786], [1.280188, 1.502062, 24.024146], [1.274374, 1.535172, 31.772664], [1.270618, 1.536214, 39.544021], [4.034955, 1.173444, 24.65057], [4.036374, 1.185518, 32.314582], [4.022201, 1.183461, 40.077424], [4.095798, 1.300676, 0.360478], [1.593475, 4.249451, 23.96801], [1.627216, 4.297172, 31.772664], [1.625871, 4.294323, 39.550503], [4.378713, 3.934504, 24.599553], [4.389216, 3.947518, 32.314582], [4.381551, 3.938865, 40.081658], [4.290602, 4.048017, 0.401164], [0.475738, -0.000183, 26.236415], [0.448717, 0.044581, 33.983677], [0.414762, 0.047176, 41.771725], [2.42293, 2.808587, 26.240182], [2.452873, 2.806581, 33.983677], [2.447351, 2.793946, 41.750345], [1.280866, 1.525057, 28.444204], [1.274374, 1.535172, 36.194691], [1.279026, 1.529811, 43.988718], [4.05456, 1.201155, 27.886205], [4.036374, 1.185518, 35.652772], [4.023456, 1.179749, 43.467344], [1.619847, 4.288796, 28.460683], [1.627216, 4.297172, 36.194691], [1.619087, 4.280839, 43.971889], [4.37235, 3.962182, 27.896064], [4.389216, 3.947518, 35.652772], [4.376501, 3.944669, 43.446539], [5.135394, 5.394911, 22.389181], [5.205733, 5.438002, 30.105952], [5.214873, 5.438109, 37.863786], [5.250809, 5.430694, 45.703153], [3.215998, 2.669291, 30.106406], [3.210717, 2.676109, 37.863786], [3.238745, 2.706665, 45.630107], [0.046885, 5.573205, 24.30878], [0.069795, 5.503345, 32.043623], [0.06673, 5.506243, 39.85359], [2.866634, 2.778258, 24.300204], [2.831795, 2.741345, 32.043623], [2.830963, 2.743396, 39.779375], [2.691523, 2.741323, -0.104905], [0.072576, 5.496972, 28.175553], [0.069795, 5.503345, 35.923731], [0.045117, 5.494824, 43.811782], [2.829768, 2.736021, 28.169367], [2.831795, 2.741345, 35.923731], [2.812321, 2.736496, 43.637357], [2.850916, 5.391035, 26.284375], [2.854623, 5.387528, 33.983677], [2.839477, 5.400358, 41.758039], [0.055864, 2.662487, 26.270464], [5.570967, 2.625528, 33.983677], [5.560717, 2.619862, 41.759523], [2.79701, 0.140408, 22.326611], [2.807951, 0.092952, 30.119678], [2.808967, 0.095162, 37.863786], [2.801006, 0.048787, 45.613616], [0.092995, 2.852365, 30.115798], [0.092623, 2.857162, 37.863786], [0.072494, 2.843064, 45.636587]]}}, "run_times": ["r²SCAN relaxation of a strained layer in the DFT code, 4 runs (20 atoms): 19 to 167 s each on 16 vCPUs (AMD EPYC, Intel Xeon).", "r²SCAN bands and permittivity of a strained layer in the DFT code, 2 runs (20 atoms): 45 to 159 s each on 16 vCPUs (AMD EPYC, Intel Xeon).", "r²SCAN, HSE06, dielectric-dependent hybrid and spin–orbit levels of a strained layer in the DFT code, 2 runs (20 atoms): 133 to 211 s each on 16 vCPUs (AMD EPYC).", "r²SCAN relaxation of the superlattice (120 atoms): 618 s on 16 vCPUs (Intel Xeon)."]}